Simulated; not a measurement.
{"title": "Diffusion of La through TiC, by Ti vacancies", "series": ["Guests in TiC, on the Ti site", "La in conducting carbides, on a metal's site"], "method": "Plane-wave PAW DFT in our DFT code, in a neutral periodic cell of the ideal crystal, of fixed size, at 0 K, with no zero-point energy or spin–orbit coupling. The learned potentials PET-MAD-S 1.6 and PET-OMat-S 1.0 proposed starting structures, and give none of the values. r²SCAN relaxed them with quicker settings: a 2×2×2 k-mesh, a smearing of 0.2 eV, coarser grids, larger cores for a host's late metals, and plane waves that fade out around 390 eV. r²SCAN's energies are single points at those structures, on a 6×6×6 mesh (interpolated from a coarser one) with that cutoff at 390 eV and a search for lower electronic and magnetic states, and are extrapolated from a smearing of 0.1 eV to none. PBEsol, RPBE and optB86b-vdW gave single points on the coarse mesh, with spin only where r²SCAN has moments and with those structures stretched to each one's own lattice, and take r²SCAN's correction for the mesh.", "search": "As the barrier was high, each potential led a search of its own. In the one that is kept, the potential found 198 forms and tried 577 paths between them. Over both, r²SCAN made 130 relaxations, screened the saddles that could matter by single points, and made 126 climbing-image elastic bands, from bent starts. No saddle's vibrations were calculated. The search allows one vacancy, within 5.6 Å of the guest, and at most one host atom on a wrong site, so it leaves out clusters of vacancies. This is diffusion through the perfect lattice, while in a real film grain boundaries are often much faster.", "definitions": "The migration barrier is the highest saddle of the lowest path found on which the guest can travel without end, over the defect's lowest form. The pair has to travel as a whole, so the vacancy must also get round the guest, or leave it and come back. A binding energy is positive where the two attract. The activation energies are the highest saddle over the lone guest on its site, with and without the cost of making the vacancy, and hold at low temperature while few guests are paired. But where a vacancy costs less than the binding energy, most guests on these sites are paired in equilibrium, so the one with equilibrium vacancies counts from the pair, and equals the migration barrier. Clusters aren't allowed for. A guest that prefers another sort of site has to pay that difference too. A removed host atom goes to a reservoir at either of two limits. Each is where the host meets that pure element (hexagonal close-packed Ti; diamond) or, if that comes first, where the other element's vacancies cost nothing. Each method has its own limits, which are named as in r²SCAN. These are outer bounds, which ignore antisites, the host's other compounds and any that the guest would form. A relaxation volume is by how much the defect would swell a free crystal, and directions are on the conventional cell's three axes.", "known_errors": "Against measurements, the main method's activation energies with equilibrium vacancies, taken at a pure element's chemical potential or midway between the two and not at these records' narrower limits, were 51% off on average (2.25 eV, and at worst 101% too high, for Mo in MoSi₂) for 10 cases in TiC, ZrC, NbC, NiAl, MoSi₂, TiSi₂, CoSi₂ and TiN, and 9 were too high. That misses our mark for the values. The other functionals erred alike. The cell's size and the search's limits explain a part. The rest, which wasn't tested, is probably that real samples are off stoichiometry, and diffuse by clusters of defects or along boundaries. So diffusion in a real film may be many decades faster. The barrier wasn't checked apart from the other terms. In tests, a final mesh 1.6 times as dense moved 9 barriers by 0.01 eV on average (0.4% of their size, and 0.03 eV at most), and 21 vacancies' formation energies by 0.03 eV on average (1.4% of their size, and 0.13 eV at most). Cells of twice the size moved 14 barriers by 0.09 eV on average (3.0% of their size, and 0.39 eV at most), and 12 vacancies' formation energies by 0.07 eV on average (2.3% of their size, and 0.29 eV at most). VASP in our DFT code's place moved 7 barriers by 0.01 eV on average (0.3% of their size, and 0.02 eV at most), and 4 vacancies' formation energies by 0.01 eV on average (0.3% of their size, and 0.02 eV at most). The search can miss a lower path or form. Of 53 routes that a test searched again, twice as hard and with other potentials, 4 ended with a saddle or a resting form over 0.1 eV lower, and 2 with one that much higher, by up to 23% of the barrier. Binding energies are less sure in proportion. The denser mesh moved 7 of them by 0.03 eV on average (9% of their size, and 0.06 eV at most), and the larger cells moved 10 by 0.04 eV (10%, and 0.14 eV at most).", "doubts": ["Some of these results are doubtful; see the notes after them."], "host": {"name": "TiC", "structure": "rock salt", "space_group": "Fm-3m (225)", "r²SCAN lattice constants, Å": [4.328, 4.328, 4.328], "r²SCAN bulk modulus, GPa": 263, "supercell": "128 sites, at least 12.24 Å from their images", "formation energy, eV per atom": {"r²SCAN": -1.04, "PBEsol": -0.93, "RPBE": -0.88, "optB86b-vdW": -0.97}, "r²SCAN mean Bader charges, e": {"Ti": 1.79, "C": -1.79}, "r²SCAN chemical potentials, in eV from the pure elements'": {"Ti-rich (where C vacancies cost nothing)": {"Ti": -1.29, "C": -0.8}, "C-rich": {"Ti": -2.09, "C": 0.0}}}, "values": {"migration barrier, eV": {"r²SCAN": 5.16, "PBEsol": 5.35, "RPBE": 4.87, "optB86b-vdW": 5.13}, "vacancy's formation energy, eV": {"against pure Ti": {"r²SCAN": 6.41, "PBEsol": 5.8, "RPBE": 5.31, "optB86b-vdW": 6.28}, "Ti-rich (where C vacancies cost nothing)": {"r²SCAN": 5.12, "PBEsol": 4.61, "RPBE": 4.05, "optB86b-vdW": 5.2}, "C-rich": {"r²SCAN": 4.32, "PBEsol": 3.94, "RPBE": 3.55, "optB86b-vdW": 4.34}}, "activation energy with equilibrium vacancies, eV": {"Ti-rich (where C vacancies cost nothing)": {"r²SCAN": 6.71, "PBEsol": 6.54, "RPBE": 5.87, "optB86b-vdW": 6.91}, "C-rich": {"r²SCAN": 5.91, "PBEsol": 5.87, "RPBE": 5.37, "optB86b-vdW": 6.04}}, "the lone vacancy": "It rebuilds itself, which gains 3.09 eV in r²SCAN with the quicker settings. Empty or shared sites: Ti, C, C. An atom of C lies off the sites, 1.49 Å from an atom of C. An atom of C lies off the sites, 1.49 Å from an atom of C.", "binding energy of the lowest pair, eV": {"r²SCAN": 3.57, "PBEsol": 3.43, "RPBE": 3.05, "optB86b-vdW": 3.43}, "activation energy at a fixed concentration of vacancies, eV": {"r²SCAN": 1.59, "PBEsol": 1.93, "RPBE": 1.82, "optB86b-vdW": 1.7}, "directions": "That barrier is for travel in all three dimensions.", "agreement": "r²SCAN, PBEsol, RPBE and optB86b-vdW put the migration barrier from 4.87 to 5.35 eV, a spread of 9% of r²SCAN's value."}, "rates": {"about": "Each is log₁₀ of a rate in s⁻¹, as ν exp(−E/kT) with that functional's energy. ν is 18 THz, the frequency in a sine-shaped well of the limiting hop's r²SCAN height, length and mass. That leaves out the entropy and the number of equivalent hops, which can add two or more decades, and an error of 0.1 eV is 0.75 decades at 400 °C.", "one pair's passages over the highest saddle": {"100 °C": {"r²SCAN": -56.4, "PBEsol": -59.0, "RPBE": -52.5, "optB86b-vdW": -56.0}, "400 °C": {"r²SCAN": -25.4, "PBEsol": -26.8, "RPBE": -23.2, "optB86b-vdW": -25.1}, "800 °C": {"r²SCAN": -11.0, "PBEsol": -11.9, "RPBE": -9.6, "optB86b-vdW": -10.8}}}, "the lowest form, in r²SCAN": {"form": "The guest is on a site of Ti, 0.58 Å from its centre. Empty or shared sites: C (1.8 Å from the guest), C (1.8 Å from the guest), Ti (2.5 Å from the guest). An atom of C (2.9 Å from the guest) lies off the sites, 1.51 Å from an atom of C. An atom of C (3.0 Å from the guest) lies off the sites, 1.46 Å from an atom of C.", "guest's nearest atoms' distances, Å": {"C": [2.4, 2.4, 2.61, 2.63, 2.88, 3.01, 3.05], "Ti": [2.99, 3.0, 3.01, 3.01]}, "guest's Bader charge, e": 1.32, "guest's Bader volume, Å³": 19.2, "guest's moment, μB": 0.0, "relaxation volume, Å³": 9.6, "atoms around the guest (x y z from it, Å)": "C -2.32 -0.40 0.42; C 2.33 -0.40 0.41; C 0.00 -2.58 0.38; C 0.01 -0.36 2.60; C 0.58 1.48 -2.40; Ti -2.38 -0.43 -1.76; Ti 2.37 -0.43 -1.80; Ti 2.39 1.78 0.44; C -0.54 2.37 -1.77; Ti -2.37 1.80 0.47; C -1.86 1.76 -1.65; C 1.95 1.68 -1.77; Ti 0.01 -2.72 -1.74; Ti 0.01 1.76 2.73; Ti 2.17 -2.55 0.41; Ti -2.16 -2.56 0.41; Ti -2.16 -0.39 2.57; Ti 2.17 -0.39 2.57"}, "the highest saddle, in r²SCAN": {"on a hop in which": "an atom of C moves 1.43 Å and an atom of C moves 1.24 Å", "guest's nearest atoms' distances, Å": {"C": [2.39, 2.4, 2.4, 2.41, 2.6, 3.01], "Ti": [2.9, 2.98, 3.01, 3.09]}, "guest's Bader charge, e": 1.37, "guest's Bader volume, Å³": 18.2, "guest's moment, μB": 0.0, "relaxation volume, Å³": 17.8, "atoms around the guest (x y z from it, Å)": "C -0.52 -2.33 0.07; C -2.34 0.10 -0.50; C 2.35 0.05 -0.47; C 0.01 2.36 -0.44; C 0.01 0.04 -2.60; Ti -2.38 0.11 1.66; Ti 0.01 2.45 1.68; Ti 2.46 0.06 1.74; C -1.76 -1.99 1.41; Ti 0.21 -2.39 1.94; Ti -2.19 2.27 -0.48; Ti 2.36 -2.12 -0.44; Ti 2.23 2.26 -0.46; Ti -2.39 -2.12 -0.62; Ti 2.17 0.04 -2.58; Ti -2.15 0.08 -2.62; Ti 0.02 2.21 -2.59; Ti -0.01 -2.08 -2.71; C 2.22 -2.06 1.70; C -2.13 2.21 1.68"}, "path": {"about": "Energies here are r²SCAN's with the quicker settings, over form A, which is the lowest with the final ones. These hops can be repeated without end, and each round advances the guest by 1.53 Å along [1 0 -1] on average.", "forms": {"A": {"energy, eV": 0.0, "form": "The guest is on a site of Ti, 0.58 Å from its centre. Empty or shared sites: C (1.8 Å from the guest), C (1.8 Å from the guest), Ti (2.5 Å from the guest). An atom of C (2.9 Å from the guest) lies off the sites, 1.51 Å from an atom of C. An atom of C (3.0 Å from the guest) lies off the sites, 1.46 Å from an atom of C."}, "B": {"energy, eV": 1.16, "form": "The guest lies off the sites, 0.74 Å from the nearest. Empty or shared sites: Ti (0.7 Å from the guest), C (1.4 Å from the guest), Ti (2.5 Å from the guest). An atom of C (2.9 Å from the guest) lies off the sites, 1.49 Å from an atom of C."}, "C": {"energy, eV": 1.44, "form": "The guest lies off the sites, 0.8 Å from the nearest. Empty or shared sites: Ti (0.8 Å from the guest), C (1.4 Å from the guest), Ti (2.4 Å from the guest). An atom of C (3.3 Å from the guest) lies off the sites, 1.49 Å from an atom of C."}, "D": {"energy, eV": 2.25, "form": "The guest is on a site of Ti, 0.62 Å from its centre. Empty or shared sites: C (1.8 Å from the guest), C (1.8 Å from the guest), Ti (2.4 Å from the guest). An atom of C (2.9 Å from the guest) lies off the sites, 1.4 Å from an atom of C. An atom of C (3.5 Å from the guest) lies off the sites, 1.59 Å from an atom of C."}, "E": {"energy, eV": 2.11, "form": "The guest is on a site of Ti, 0.63 Å from its centre. Empty or shared sites: C (1.7 Å from the guest), C (1.8 Å from the guest), Ti (2.4 Å from the guest). An atom of C (2.9 Å from the guest) lies off the sites, 1.4 Å from an atom of C. An atom of C (3.5 Å from the guest) lies off the sites, 1.51 Å from an atom of C."}, "F": {"energy, eV": 3.33, "form": "The guest is on a site of Ti, 0.61 Å from its centre. Empty or shared sites: C (1.7 Å from the guest), C (1.9 Å from the guest), Ti (2.5 Å from the guest). An atom of C (2.9 Å from the guest) lies off the sites, 1.4 Å from an atom of C. An atom of C (4.9 Å from the guest) lies off the sites, 1.52 Å from an atom of C."}, "G": {"energy, eV": 4.35, "form": "The guest is on a site of Ti, 0.45 Å from its centre. Empty or shared sites: C (1.8 Å from the guest), C (2.0 Å from the guest), Ti (4.2 Å from the guest). An atom of C (2.9 Å from the guest) lies off the sites, 1.51 Å from an atom of C. An atom of C (4.9 Å from the guest) lies off the sites, 1.48 Å from an atom of C."}, "H": {"energy, eV": 4.48, "form": "The guest is on a site of Ti, 0.39 Å from its centre. Empty or shared sites: C (1.9 Å from the guest), C (1.9 Å from the guest), Ti (4.1 Å from the guest). An atom of C (2.7 Å from the guest) lies off the sites, 1.44 Å from an atom of C. An atom of C (4.7 Å from the guest) lies off the sites, 1.48 Å from an atom of C."}, "I": {"energy, eV": 2.33, "form": "The guest is on a site of Ti, 0.56 Å from its centre. Empty or shared sites: C (1.6 Å from the guest), Ti (3.8 Å from the guest). An atom of C (4.4 Å from the guest) lies off the sites, 1.49 Å from an atom of C."}, "J": {"energy, eV": 1.85, "form": "The guest is on a site of Ti, 0.65 Å from its centre. Empty or shared sites: C (1.7 Å from the guest), C (1.8 Å from the guest), Ti (2.4 Å from the guest). An atom of C (2.9 Å from the guest) lies off the sites, 1.4 Å from an atom of C. An atom of C (3.2 Å from the guest) lies off the sites, 1.51 Å from an atom of C."}, "K": {"energy, eV": 1.59, "form": "The guest is on a site of Ti, 0.67 Å from its centre. Empty or shared sites: C (1.7 Å from the guest), C (1.8 Å from the guest), Ti (2.4 Å from the guest). An atom of C (3.2 Å from the guest) lies off the sites, 1.49 Å from an atom of C. An atom of C (3.2 Å from the guest) lies off the sites, 1.51 Å from an atom of C."}, "L": {"energy, eV": 1.57, "form": "The guest lies off the sites, 1.15 Å from the nearest. Empty or shared sites: C (1.2 Å from the guest), Ti (1.5 Å from the guest), Ti (1.7 Å from the guest), C (1.9 Å from the guest). An atom of C (2.4 Å from the guest) lies off the sites, 1.41 Å from an atom of C. An atom of C (2.6 Å from the guest) lies off the sites, 1.49 Å from an atom of C."}, "M": {"energy, eV": 1.41, "form": "The guest lies off the sites, 1.38 Å from the nearest. Empty or shared sites: C (1.4 Å from the guest), Ti (1.5 Å from the guest), Ti (1.6 Å from the guest), C (1.7 Å from the guest). An atom of C (2.4 Å from the guest) lies off the sites, 1.41 Å from an atom of C. An atom of C (2.5 Å from the guest) lies off the sites, 1.5 Å from an atom of C."}, "N": {"energy, eV": 1.92, "form": "The guest lies off the sites, 1.31 Å from the nearest. Empty or shared sites: C (1.3 Å from the guest), Ti (1.6 Å from the guest), Ti (1.6 Å from the guest), C (1.8 Å from the guest). An atom of C (2.4 Å from the guest) lies off the sites, 1.41 Å from an atom of C. An atom of C (2.5 Å from the guest) lies off the sites, 1.36 Å from an atom of C."}}, "hops": [{"from": "A", "to": "B", "in which": "an atom of C moves 1.89 Å and an atom of C moves 1.43 Å", "top, eV": 2.27}, {"from": "B", "to": "C", "in which": "an atom of C moves 1.28 Å", "top, eV": 2.05}, {"from": "C", "to": "D", "in which": "an atom of C moves 1.86 Å and an atom of C moves 1.13 Å", "top, eV": 3.29}, {"from": "D", "to": "E", "in which": "an atom of C moves 1.53 Å", "top, eV": 3.57}, {"from": "E", "to": "F", "in which": "an atom of C moves 1.59 Å", "top, eV": 3.6}, {"from": "F", "to": "G", "in which": "an atom of Ti moves 1.85 Å", "top, eV": 4.45}, {"from": "G", "to": "H", "in which": "an atom of Ti moves 0.59 Å and an atom of C moves 0.56 Å", "top, eV": 4.72}, {"from": "H", "to": "I", "in which": "an atom of C moves 1.43 Å and an atom of C moves 1.24 Å", "top, eV": 5.12}, {"from": "I", "to": "H", "in which": "an atom of C moves 1.43 Å and an atom of C moves 1.24 Å", "top, eV": 5.12}, {"from": "H", "to": "G", "in which": "an atom of Ti moves 0.59 Å and an atom of C moves 0.56 Å", "top, eV": 4.72}, {"from": "G", "to": "F", "in which": "an atom of Ti moves 1.85 Å", "top, eV": 4.45}, {"from": "F", "to": "E", "in which": "an atom of C moves 1.59 Å", "top, eV": 3.6}, {"from": "E", "to": "D", "in which": "an atom of C moves 1.53 Å", "top, eV": 3.57}, {"from": "D", "to": "J", "in which": "an atom of C moves 0.38 Å and an atom of C moves 0.34 Å", "top, eV": 2.25}, {"from": "J", "to": "K", "in which": "an atom of C moves 1.14 Å", "top, eV": 2.11}, {"from": "K", "to": "L", "in which": "an atom of C moves 2.62 Å", "top, eV": 2.48}, {"from": "L", "to": "M", "in which": "an atom of C moves 1.32 Å", "top, eV": 1.91}, {"from": "M", "to": "N", "in which": "an atom of C moves 0.59 Å", "top, eV": 1.93}, {"from": "N", "to": "M", "in which": "an atom of C moves 1.1 Å", "top, eV": 1.93}, {"from": "M", "to": "L", "in which": "an atom of C moves 1.32 Å", "top, eV": 1.91}, {"from": "L", "to": "K", "in which": "an atom of C moves 2.62 Å", "top, eV": 2.48}, {"from": "K", "to": "J", "in which": "an atom of C moves 1.14 Å", "top, eV": 2.11}, {"from": "J", "to": "D", "in which": "an atom of C moves 0.38 Å and an atom of C moves 0.34 Å", "top, eV": 2.25}, {"from": "D", "to": "C", "in which": "an atom of C moves 1.86 Å and an atom of C moves 1.13 Å", "top, eV": 3.29}, {"from": "C", "to": "B", "in which": "an atom of C moves 1.28 Å", "top, eV": 2.05}, {"from": "B", "to": "A", "in which": "an atom of C moves 1.89 Å and an atom of C moves 1.43 Å", "top, eV": 2.27}]}, "notes_on_the_results": {"doubts": ["The search stopped with hops still untried that might give a lower path."]}, "run_times": ["r²SCAN relaxation of the perfect supercell, in our DFT code (128 atoms): 61 s on 16 vCPUs (AMD EPYC).", "r²SCAN single points at the full cutoff, on the fine mesh with a search for lower electronic states, and on the coarse mesh, in our DFT code, 2 runs (127 to 128 atoms): 325 to 355 s each on 32 vCPUs (AMD EPYC).", "single points in PBEsol, RPBE, optB86b-vdW, in our DFT code, 2 runs (127 to 128 atoms): 92 to 114 s each on 8 vCPUs (AMD EPYC).", "relaxations of a reference crystal or molecule in each functional, in our DFT code, 8 runs (2 to 8 atoms): 4 to 21 s each on 8 vCPUs (AMD EPYC).", "a search for forms and paths with the learned potential PET-OMat-S 1.0, which only proposes structures (127 atoms): 4,622 s on 8 vCPUs (Intel Xeon).", "a stretch of the search for the lowest path, which is many r²SCAN relaxations and elastic bands, in our DFT code, 2 runs (127 atoms): 1,103 to 1,687 s each on one H100.", "a search for forms and paths with the learned potential PET-MAD-S 1.6, which only proposes structures (127 atoms): 21,548 s on 8 vCPUs (AMD EPYC).", "r²SCAN single points at the full cutoff, on the fine mesh with a search for lower electronic states, and on the coarse mesh, in our DFT code, 3 runs (127 to 128 atoms): 30 to 36 s each on one H100.", "single points in PBEsol, RPBE, optB86b-vdW, in our DFT code, 2 runs (127 to 128 atoms): 11 to 15 s each on one H100.", "a search for single sites' forms with the learned potential PET-OMat-S 1.0, which only proposes structures, 2 runs (127 to 128 atoms): 59 to 456 s each on 4 vCPUs (AMD EPYC).", "r²SCAN relaxations of one site, in our DFT code, 2 runs (127 to 128 atoms): 78 to 619 s each on 8 vCPUs (AMD EPYC, AMD EPYC 9755)."]}